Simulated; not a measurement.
{"formula": "NiFeS4", "space_group": "P2_1/c", "property": "Bader charges", "method": {"name": "r²SCAN, with Bader's analysis of the density", "program": "our DFT code", "known_error": "In our tests on over 100 crystals, our DFT code's and VASP's mean charges of an element differed by 0.01 e in the median, and by about 0.3 e at most, in perchlorates, where our DFT code's match a calculation with all the electrons."}, "notes": ["A Bader charge is not an oxidation state: in a salt it's usually smaller, and in an alloy it also counts how the atoms share the space.", "Our own script averages the atoms' charges, and gives any maximum of the density on a bond between two like atoms of a non-metal or metalloid to those atoms.", "The remaining notes are on the crystal's structure and ground state.", "r²SCAN's large moments can open a gap in a chalcogenide or pnictide of Fe, Co or Ni that is really a metal, as FeSe is, though a real gap may also be over twice as wide.", "r²SCAN can choose the wrong magnetic order, or give one to a crystal that really has none."], "structure": {"cell": {"a": 5.556, "b": 5.537, "c": 5.532, "beta": 89.83}, "sites": [["Ni", "2a", 0, 0, 0], ["Fe", "2d", 0.5, 0, 0.5], ["S", "4e", 0.1187, 0.1037, 0.6039], ["S", "4e", 0.4001, 0.6173, 0.6176]], "relaxed_in": "r²SCAN", "starting_structure": "a calculated one from the Materials Project"}, "values": {"mean_charges_e": {"Ni": 0.77, "Fe": 0.83, "S": -0.4}, "mean_basin_volumes_Å3": {"Ni": 10.0, "Fe": 9.4, "S": 16.4}}, "ground_state": {"method": "r²SCAN", "program": "our DFT code", "energy_above_hull_meV_per_atom": 14, "magnetic_order": "antiferromagnetic"}, "run_times": {"this_property": ["Our DFT code, r²SCAN single point with Bader charges (12 atoms, 250 k-points, spin-polarised): 64 s on 16 vCPUs (AMD EPYC)."]}}